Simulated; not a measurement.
{"formula": "Ba3V2O7", "space_group": "I4/mmm", "property": "effective masses", "method": {"name": "r²SCAN+U without spin–orbit coupling or phonons, as the bare bands' conductivity masses, averaged over each edge's carriers at 300 K", "program": "The DFT code and BoltzTraP2 26.3.1"}, "notes": ["A carrier's mass is the harmonic mean over directions.", "The distance to the next band is the least at one k-point, among the states within 0.1 eV of the edge.", "The moments are held in their order, which a real crystal may have lost at 300 K. Another order, even of nearly the same energy, can halve or double a heavy mass.", "Values are capped at 50 mₑ. A heavier mass is only rough, and the interpolation's noise can make it far too light.", "These masses can depend strongly on the U, and with the same U two codes differed by a quarter in one of our tests. Real carriers in such a crystal may hop as small polarons, which are left out.", "The remaining notes are on the crystal's structure and ground state.", "r²SCAN+U can choose the wrong magnetic order, or give one to a crystal that really has none.", "A U can give moments to a compound with one d electron that really has none, as it does the metal SrVO₃, and VO₂, whose ions really pair."], "caution": "Some of these results are doubtful; see the notes after them.", "values": {"electron_mass_mₑ": 4.1, "electron_masses_by_direction_mₑ": {"in the ab plane": 4.8, "along c": 3.1}, "electron_density_of_states_mass_mₑ": 10, "effective_density_of_conduction_states_at_300_K_per_cm3": 8.4e+20, "distance_to_the_next_conduction_band_of_its_spin_eV": 0.0, "hole_mass_mₑ": 2.9, "hole_masses_by_direction_mₑ": {"in the ab plane": 2.0, "along c": "over 50"}, "hole_density_of_states_mass_mₑ": 4.3, "effective_density_of_valence_states_at_300_K_per_cm3": 2.2e+20, "distance_to_the_next_valence_band_of_its_spin_eV": 0.01}, "structure": {"cell": {"a": 4.03, "c": 20.74}, "sites": [["Ba", "2a", 0, 0, 0], ["Ba", "4e", 0, 0, 0.1796], ["V", "4e", 0, 0, 0.4054], ["O", "2b", 0, 0, 0.5], ["O", "4e", 0, 0, 0.3169], ["O", "8g", 0, 0.5, 0.0938]], "relaxed_in": "r²SCAN+U (U = 1 eV on V)", "starting_structure": "a calculated one from the Open Quantum Materials Database"}, "ground_state": {"method": "r²SCAN+U", "program": "dft", "energy_above_hull_meV_per_atom": 52, "magnetic_order": "antiferromagnetic"}, "notes_on_the_results": {"notes": ["Two bands of one spin meet at the conduction bottom.", "Holes: 1.96 mₑ in the ab plane and 5200 along c, with a harmonic mean of 2.94. Their density-of-states mass, with all bands and valleys, is 4.25 mₑ. At the edge's own wavevector, the next band of its spin lies 0.06 eV lower. Among the states within 0.1 eV of the edge, that vertical distance falls to about 0.01 eV.", "The gap of these bands, 0.72 eV, is well under HSE06's, 2.17, but HSE06 can overstate the gaps of such compounds, so either may be the nearer.", "The magnetic cell is twice as large as the crystal's primitive cell. That folds the bands, so the next band can be the same one, brought from another wavevector.", "The remaining notes are on the crystal's structure and ground state.", "The lowest calculated mixture of competing phases rests on the fitted energy of V, with which that metal's compounds are usually off by 0.1 eV for each of its atoms, and seldom by over 0.3. Alloys and other metal-rich compounds of V are left out in r²SCAN+U, and one of them might lower the mixture."], "on_the_method": {"known_error": "We have no test on magnets or on bands as narrow as its electrons', whose masses depend strongly on the functional and the U, and whose real carriers often hop as small polarons."}}, "run_times": {"this_property": ["r²SCAN+U single point with band energies, 6 runs (24 atoms, 128 k-points, spin-polarised): from 16 s (bands at 2 k-points) to 78 s (bands at 320 k-points) on 16 vCPUs (AMD EPYC), summing to 4.4 min.", "BoltzTraP2, band interpolation and Boltzmann transport (24 atoms, 8 bands, 290 irreducible k-points): 5 s on 4 vCPUs (AMD EPYC).", "Together these used 70 vCPU-minutes."]}}